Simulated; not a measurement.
{"formula": "LiTlHPO3", "space_group": "C2", "property": "point defect", "of": {"defect": "H vacancy"}, "method": {"name": "HSE06 supercell at one k-point, with the atoms held where r²SCAN+rVV10 left them after a search in PBEsol, and corrected for its size", "program": "VASP 6.6.1, with our DFT code for the band gap and the permittivities, and pydefect 0.10.1 for the correction"}, "notes": ["Charges from +1 to −3 were calculated, in a supercell of 84 atoms whose images lie 10.6 Å apart. There, at one mean-value k-point, away from Γ, VASP relaxed eleven defect structures with PBEsol, and then, with r²SCAN+rVV10, the best at each charge that the defect held. A relaxation stops, often at its first step in the second functional, once it is predicted to gain under 4 meV more in the first or 8 meV in the second, and that gain is counted. One that runs out of steps may have up to 50 meV left. The size correction (after Kumagai and Oba) uses a static permittivity of 9.6 to 13.7 by axis.", "Only the nearest neighbours are listed, so longer bonds may be left out.", "The remaining notes are on the crystal's structure and ground state.", "The gap in r²SCAN+rVV10 is typically 20 to 30% too narrow, by our tests.", "With spin–orbit coupling a gap in r²SCAN+rVV10 is usually too narrow, so it needn't be nearer the real one than the gap without."], "caution": "Some of these results are doubtful; see the notes after them.", "structure": {"cell": {"a": 14.194, "b": 5.006, "c": 5.317, "beta": 90.73}, "sites": [["Li", "4c", 0.2483, 0, 0.1843], ["Tl", "4c", 0.0891, 0.0319, 0.7497], ["H", "4c", 0.0568, 0.6013, 0.2177], ["P", "4c", 0.1429, 0.4919, 0.3083], ["O", "4c", 0.1362, 0.1904, 0.268], ["O", "4c", 0.1494, 0.5633, 0.5871], ["O", "4c", 0.2202, 0.6218, 0.1512]], "relaxed_in": "r²SCAN+rVV10", "starting_structure": "a measured one from the Crystallography Open Database"}, "values": {"host_band_gap_eV": 5.14, "stable_charges": [1, -1, -3], "further_charges_may_be_stable": true, "transition_levels": [{"charges": "+1/-1", "above_valence_band_eV": 3.22, "below_conduction_band_eV": 1.92}, {"charges": "-1/-3", "above_valence_band_eV": 4.86, "below_conduction_band_eV": 0.28}]}, "ground_state": {"method": "r²SCAN+rVV10", "program": "our DFT code", "energy_above_hull_meV_per_atom": 1, "magnetic_order": "none"}, "notes_on_the_results": {"notes": ["VASP then ran HSE06 on five of the defect's structures and on the perfect cell, with the atoms held. Those are the states that were stable in r²SCAN or might become so, and the hybrid hasn't tested any other charge. The valence-band top is the perfect cell's highest level, moved by r²SCAN's step from its k-point to the true top, and the gap of 5.1 eV is HSE06's by our DFT code. These values leave out spin–orbit coupling, which narrows the ground state's gap by 0.39 eV.", "As the Fermi level rises through the gap, the defect's charge goes from +1 to −1, then −3. (+1/−1) lies 3.22 eV above the valence-band top and 1.92 eV below the conduction-band bottom. It takes more than one electron at once (negative U), and there the charge 0 lies 0.24 eV higher. (−1/−3) lies 4.86 eV above the valence-band top and 0.28 eV below the conduction-band bottom. It takes more than one electron at once, but there the charge −2 lies 0.01 eV higher, so near that a negative U isn't shown.", "Counting from the valence-band top, the study from r²SCAN+rVV10's energies, in the same gap, has (+1/−1) at 3.01 eV; (−1/−2) at 4.81 eV; (−2/−3) at 4.93 eV.", "At a charge of −1, its nearest P (at first 1.42 Å away) moves about 0.25 Å inwards. At a charge of −3, one Tl atom nearby moves 1.3 Å towards the site, and then has 2 O at 2.78 to 2.80 Å, 1 P at 2.87 Å, 2 Tl at 2.89 Å and 2 H at 2.98 to 3.15 Å. At a charge of +1, one O atom nearby moves 1.1 Å towards the site, and then has 2 P at 1.61 to 1.71 Å, while one other O atom moves 0.7 Å away from the site.", "At a charge of −1 at least one starting structure didn't settle, or rearranged the whole cell, and is left out. That near the conduction-band bottom, and at so high a charge, (−1/−3) may not lie in the gap at all, given the error of the correction for the cell's size.", "In the study in r²SCAN, the last electron at a charge of −3 is bound hardly more deeply, if at all, than one that traps itself in the perfect crystal, which gains 0.86 eV with its self-interaction avoided. So it may belong or pass to the host, and that charge may not be stable. In such a compound of Tl, HSE06's gap may be too wide as well as too narrow, and the levels' depths err with it."], "on_the_method": {"known_error": "This sort of defect wasn't checked systematically, but donors' levels deeper than 0.1 eV were 0.3 eV from measured ones on average, and anion vacancies' 0.5 eV."}}, "run_times": {"this_property": ["Our DFT code, r²SCAN single point, 2 runs (14 atoms): 11 s (60 k-points) and 19 s (192 k-points) on 4 vCPUs (AMD EPYC).", "Our DFT code, r²SCAN single point with band energies, 2 runs (14 atoms, 60 k-points): 8 s (bands at 68 k-points) and 11 s (bands at 110 k-points) on 16 vCPUs (AMD EPYC).", "Our DFT code, HSE06 single point with band energies (14 atoms, 36 k-points, bands at 7 k-points): 58 s on 16 vCPUs (Intel Xeon).", "Our DFT code, r²SCAN single point with band energies (14 atoms, 100 k-points, bands at 4 k-points): 15 s on 4 vCPUs (Intel Xeon).", "Our DFT code, r²SCAN DFPT Γ-point phonons, permittivity and Born charges with their ground state (14 atoms, 60 k-points, further k-points of its own for the field's response): 39 s on 16 vCPUs (Intel Xeon).", "pydefect, finite-size charge corrections, 16 runs: 2 to 3 s each on 4 vCPUs, summing to 40 s.", "Its runs, timed or not, include those on the perfect crystal, and the semilocal search for the defect's structures."]}}